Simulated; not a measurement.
{"formula": "La2Au4ZnGe3", "space_group": "P-4m2", "property": "optical response and colour of a metal", "method": {"name": "r²SCAN", "program": "dft", "known_error": "In our tests on 21 metals, its reflectance near 633 nm missed the measured one by 4 percentage points in the median, but by 19 to 28 in copper, TiN and AuAl₂, and in an earlier test by 38 in VN."}, "notes": ["The spectrum is that of independent particles, without local fields or spin–orbit coupling. The free electrons' damping isn't calculated, but taken as 0.1 eV. The transitions between bands are smeared by 0.1 eV, and their lifetimes, which would smooth peaks and dips, are left out.", "A reflectance is a flat surface's at normal incidence, and the colour is that of its mirror reflection in daylight. They and ε are means over polarisations. The film is free-standing and has that mean ε, and the sunlight is AM1.5G. The sphere is far smaller than the wavelength, and a value for a range is a mean over photon energy.", "r²SCAN puts the filled d bands of Au too high, so any transitions from them begin too low, in a true metal by some tenths of an eV. r²SCAN misplaces the f levels of La, so the transitions from or to them are unreliable.", "The lowest plasmon is taken as the first energy at which ε₁ rises through zero with an ε₂ under 2, or under 5 if that zero is sharp. The strongest peak of energy loss can lie far higher. Over 8 eV ε₁ often grazes zero, so the plasmon can be many eV wide, and another zero could have counted. Its energy hasn't been tested against measurement."], "structure": {"cell": {"a": 4.42, "c": 10.646}, "sites": [["La", "2g", 0, 0.5, 0.2453], ["Au", "1a", 0, 0, 0], ["Au", "1b", 0.5, 0.5, 0], ["Au", "2g", 0, 0.5, 0.628], ["Zn", "1c", 0.5, 0.5, 0.5], ["Ge", "1d", 0, 0, 0.5], ["Ge", "2g", 0, 0.5, 0.8638]], "relaxed_in": "r²SCAN", "starting_structure": "a calculated one from the Alexandria database"}, "values": {"unscreened_plasma_energy_of_free_electrons_eV": 4.42, "least_unscreened_plasma_energy_over_polarisations_eV": 3.78, "polarisation_of_plasmon_and_onset": "across c", "lowest_plasmon_eV": 12.79, "interband_onset_eV": null, "reflectance_percent": {"450 nm": 51, "550 nm": 51, "633 nm": 53, "650 nm": 53}, "permittivity_at_633_nm": {"ε1": 1.2, "ε2": 20}, "interband_ε2": {"0.5 eV": 86, "0.75 eV": 34, "1 eV": 23, "1.25 eV": 17, "1.5 eV": 16, "2 eV": 19, "3 eV": 12, "5 eV": 7.3}, "colour_CIELAB": {"L*": 77, "a*": 0, "b*": 0, "C*": 1}, "sunlight_absorbed_by_an_opaque_piece_percent": 43, "daylight_through_a_10_nm_film_percent": 24, "width_of_hyperbolic_range_eV": 0.0, "absorption_of_a_small_sphere_in_water_um2_per_um3": {"400 to 700 nm": 16, "700 to 1350 nm": 7.0}, "mean_interband_ε2_from_800_to_2500_nm": 30}, "ground_state": {"method": "r²SCAN", "program": "dft", "energy_above_hull_meV_per_atom": 0, "magnetic_order": "none"}, "notes_on_the_results": {"notes": ["The free electrons' plasma energy is 4.42 eV (4.7 across c and 3.8 along c). The plasmon is given for light polarised across c, where the crystal conducts best. That polarisation's ε₁ first rises through zero at 1.40 eV, but with an ε₂ of 17 that is too damped to count as a plasmon. The lowest zero that is sharp, or has little loss, is the plasmon at 12.79 eV.", "For light polarised across c, the ε₂ of the transitions between bands is already over 1 at 0.3 eV, the lowest energy that is looked at, so no onset is given. A clear window, in which it stays under 1 just above the plasmon, is looked for only where the plasmon lies under 5 eV.", "At 633 nm, by axis, ε is 2.7 + 21i across c and −1.8 + 16i along c.", "The absorption of a small sphere of it in water has no strong, clear peak between 0.5 and 5 eV, but rises to 66 μm² per μm³ by 5 eV. The sphere's plasmon needs ε₁ near −3.5 and a small ε₂.", "From 1.40 eV to 2.37 eV, ε₁ is negative for one polarisation and positive for another, and that is the widest of several such stretches. But to count as hyperbolic it has to be larger in size than ε₂ in both, and no such range is 0.05 eV wide. Within that stretch it comes nearest at 1.55 eV, where ε is 3.0 + 16i across c and −2.9 + 17i along c."]}, "run_times": {"this_property": ["r²SCAN single point with independent-particle optics (10 atoms, 294 k-points, 147-point k-mesh for the optics, 162 bands, k·p interpolation between the k-points): 1.8 min on 4 vCPUs (AMD EPYC)."]}}